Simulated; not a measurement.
{"formula": "Li3TlMg4F12", "space_group": "Im-3", "property": "band gap", "method": {"name": "HSE06, without phonons or spin–orbit coupling, but for the values that name the coupling", "program": "dft", "known_error": "In our tests on ten halides of Tl or Pb, HSE06 without spin–orbit coupling missed the measured gap by 0.3 eV on average, either way."}, "notes": ["The change that spin–orbit coupling makes to the gap is from HSE06 made self-consistent with it.", "In our tests on five halides of Tl or Pb, HSE06's gap with the coupling was 0.4 to 1.0 eV narrower than the measured one."], "values": {"band_gap_eV": 6.84, "gap_type": "indirect", "valence_top_at": "P", "conduction_bottom_at": "N", "least_direct_gap_eV": 6.95, "least_direct_gap_at": "N", "band_gap_with_spin_orbit_eV": 6.44, "least_direct_gap_with_spin_orbit_eV": 6.53}, "structure": {"cell": {"a": 7.569}, "sites": [["Li", "6b", 0, 0.5, 0.5], ["Tl", "2a", 0, 0, 0], ["Mg", "8c", 0.25, 0.25, 0.25], ["F", "24g", 0, 0.1872, 0.3132]], "relaxed_in": "r²SCAN", "starting_structure": "a calculated one from the Alexandria database"}, "ground_state": {"method": "r²SCAN", "program": "dft", "energy_above_hull_meV_per_atom": 55, "band_gap_eV": 6.13, "band_gap_with_spin_orbit_eV": 5.69, "magnetic_order": "none"}, "run_times": {"this_property": ["HSE06 single point with band energies, 2 runs (20 atoms, 3×3×3 k-mesh): 15 s (bands at 3 k-points) and 24 s (bands at 2 k-points) on 16 vCPUs (Intel Xeon).", "HSE06+SOC single point with band energies (20 atoms, 3×3×3 k-mesh, bands at 2 k-points): 1.7 min on 16 vCPUs (Intel Xeon).", "Together these used 37 vCPU-minutes."]}}